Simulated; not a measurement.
{"formula": "TiOS", "space_group": "P2_1/m", "property": "electric field gradients and quadrupole couplings", "method": {"name": "r²SCAN+rVV10", "program": "dft", "known_error": "In our tests on 74 crystals, 83 quadrupole couplings of various elements lay typically 10% from the measured ones, and within 25% four times in five, though small ones can be far off."}, "notes": ["The gradients are for atoms at rest. Vzz is the tensor's principal value of largest size. A coupling is the size of eQVzz/h, for the isotope's tabulated quadrupole moment Q (Stone, IAEA, INDC(NDS)-0833, 2021)."], "caution": "Some of these results are doubtful; see the notes after them.", "values": {"sites": {"Ti": {"Vzz_1e21_V_per_m2": -3.36, "asymmetry": 0.87, "Vzz_axis": "along b", "isotope": "49Ti", "quadrupole_coupling_size_MHz": 20.1, "highest_NQR_line_MHz": 3.95}, "O": {"Vzz_1e21_V_per_m2": 1.17, "asymmetry": 0.05, "isotope": "17O", "quadrupole_coupling_size_MHz": 0.723, "highest_NQR_line_MHz": 0.217}, "S": {"Vzz_1e21_V_per_m2": 2.7, "asymmetry": 0.39, "isotope": "33S", "quadrupole_coupling_size_MHz": 4.53, "highest_NQR_line_MHz": 2.32}}}, "structure": {"cell": {"a": 5.49, "b": 3.214, "c": 5.987, "beta": 110.87}, "sites": [["Ti", "2e", 0.2351, 0.25, 0.0095], ["O", "2e", 0.8459, 0.25, 0.8512], ["S", "2e", 0.6808, 0.25, 0.2657]], "relaxed_in": "r²SCAN+rVV10", "starting_structure": "a calculated one from the Alexandria database"}, "ground_state": {"method": "r²SCAN+rVV10", "program": "dft", "energy_above_hull_meV_per_atom": 101, "magnetic_order": "none"}, "notes_on_the_results": {"notes": ["Where the asymmetry is near 1, Vzz's sign and axis say little.", "The remaining notes are on the crystal's structure and ground state.", "Another structure of this formula, one built by analogy with a form of HfOS, in space group P2_13, lies 20 meV per atom below the crystal.", "At its size, the gap in r²SCAN+rVV10 is typically 20 to 40% too narrow, by our tests, and can be under half the real one."]}, "run_times": {"this_property": ["r²SCAN+rVV10 single point with electric field gradients (6 atoms, 384 k-points): 14 s on 4 vCPUs (AMD EPYC)."]}}